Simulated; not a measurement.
{"formula": "NaLi3(NO3)4", "space_group": "R32", "property": "refractive index and optical absorption", "method": {"name": "r²SCAN by independent particles, moved to HSE06's gap, without excitons, local fields, phonons or spin–orbit coupling", "program": "dft", "known_error": "In our tests on 54 crystals with direct gaps over 1.2 eV, it missed the refractive index measured below the gap by 3% on average, while Abbe numbers were about a quarter too high, and absorption near the edge was often only half the measured."}, "notes": ["Local fields, which are strong in a molecule or a molecular ion, would lower the index most along its bonds, and can halve the birefringence.", "The nitrate ion also absorbs light near 4.1 eV, by an excitation within the ion, which a band gap leaves out (in water at 303 nm: Holliman et al., 2017, Sci. Rep. 7, 11105).", "Coordinates of k are in the reciprocal axes of the conventional cell.", "The remaining notes are on the crystal's structure and ground state.", "The gap in r²SCAN is typically 20 to 30% too narrow, by our tests."], "structure": {"cell": {"a": 9.586, "c": 7.762}, "sites": [["Na", "3a", 0, 0, 0], ["Li", "9d", 0.5341, 0, 0], ["N", "3b", 0, 0, 0.5], ["N", "9e", 0.4621, 0, 0.5], ["O", "9e", 0.5925, 0, 0.5], ["O", "9e", 0.8696, 0, 0.5], ["O", "18f", -0.0007, 0.2034, 0.8175]], "relaxed_in": "r²SCAN", "starting_structure": "a calculated one from the Alexandria database"}, "values": {"refractive_index_at_long_wavelengths": 1.64, "electronic_permittivity": 2.68, "refractive_index_at_589_nm": 1.66, "refractive_index_at_589_nm_by_polarisation": {"across c": 1.77, "along c": 1.41}, "birefringence_at_long_wavelengths": 0.343, "birefringence_at_589_nm": 0.367, "abbe_number": 38, "onset_of_direct_absorption_at_1_per_μm_eV": 5.59, "onset_above_band_gap_eV": 0.67, "onset_of_direct_absorption_at_10_per_μm_eV": 6.31, "direct_absorption_at_589_nm_per_μm": 0, "efficiency_of_an_ideal_solar_cell_0.5_μm_thick_by_direct_absorption_percent": 0.0}, "ground_state": {"method": "r²SCAN", "program": "dft", "energy_above_hull_meV_per_atom": 12, "magnetic_order": "none"}, "notes_on_the_results": {"notes": ["Every transition is moved up by 1.50 eV, which makes the least direct gap 4.92 eV, as in HSE06. That is also its band gap.", "The transition across r²SCAN's least direct gap, at the zone-boundary point k = (0, 1, 0.5), is forbidden or nearly so: its Kane energy 2|p|²/m is under 0.01 eV. The first transition at that point whose mean Kane energy is 1 eV or more lies 1.44 eV higher.", "Direct absorption that is under 1 per μm, but can still matter in a thick piece, begins at the least direct gap of 4.92 eV.", "The polarisations' onsets lie close together: their spread, from where one reaches 1 per μm to where all do, is 0.03 eV.", "Up to 12 eV, the mean ε₂, smoothed by 0.1 eV, has a peak of 5.0 at 7.1 eV.", "The onsets share the error of HSE06's gap. In our tests on crystals other than halides to which it gave 4 to 6 eV, HSE06 missed 14 measured band gaps by 0.4 eV on average, nearly always too narrow, and 28 edges of absorption by as much, either way."]}, "run_times": {"this_property": ["HSE06 single point with band energies, 2 runs (20 atoms, 3×3×3 k-mesh): 11 s (bands at 3 k-points) and 24 s (bands at 1 k-point) on 16 vCPUs.", "r²SCAN single point with independent-particle optics (20 atoms, 100 k-points, 105 bands, k·p interpolation between the k-points): 52 s on 4 vCPUs (Intel Xeon).", "r²SCAN single point with independent-particle optics (20 atoms, 100 k-points, 1 k-point for the optics, 29 empty bands): 26 s on 4 vCPUs (Intel Xeon).", "Together these used 15 vCPU-minutes."]}}